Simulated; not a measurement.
{"formula": "Cs4EuMg3F12", "space_group": "R-3m", "property": "relaxed structure and formation energy", "method": {"name": "r²SCAN", "program": "dft", "known_error": "On oxides and halides in our tests, it missed measured formation enthalpies by 0.07 eV per atom and volumes by 1% on average. Its competing phases and elements may have used any of our builds. Put on one zero, their energies agreed within 0.13 meV per atom in nine of ten, but about one magnetic run in fifty ended in another state."}, "notes": ["A learned potential took the relaxation's first steps, and DFT finished it. No distortion of lower symmetry was looked for, except any that an order of spins or orbitals brings, so the crystal may be unstable against one.", "The hull is built from a list of measured and predicted phases of these elements, in the same method. Most of those were relaxed by a learned potential and then loosely by DFT, which in a few left the potential's cell as it was.", "A label such as Cs1 counts that element's sites, in the structure's order.", "Our list of phases has no other structure of this formula, so none was compared.", "r²SCAN can make the volume of a compound of divalent Eu 5% too small.", "r²SCAN can choose the wrong magnetic order, or give one to a crystal that really has none."], "caution": "Some of these results are doubtful; see the notes after them.", "structure": {"cell": {"a": 6.328, "c": 30.475}, "sites": [["Cs", "6c", 0, 0, 0.1321], ["Cs", "6c", 0, 0, 0.2822], ["Eu", "3a", 0, 0, 0], ["Mg", "3b", 0, 0, 0.5], ["Mg", "6c", 0, 0, 0.4113], ["F", "18h", 0.1371, 0.8629, 0.4575], ["F", "18h", 0.1522, 0.8478, 0.622]], "relaxed_in": "r²SCAN", "before_relaxation": {"source": "a guess, made by putting other elements into another crystal's structure, and relaxing or resizing it with learned potentials", "space_group": "R-3m", "cell": {"a": 6.323, "c": 30.322}, "sites": [["Cs", "6c", 0, 0, 0.1325], ["Cs", "6c", 0, 0, 0.2819], ["Eu", "3a", 0, 0, 0], ["Mg", "3b", 0, 0, 0.5], ["Mg", "6c", 0, 0, 0.411], ["F", "18h", 0.1376, 0.8624, 0.4574], ["F", "18h", 0.1522, 0.8478, 0.6225]]}}, "values": {"formation_energy_eV_per_atom": -3.542, "energy_above_hull_meV_per_atom": 0, "cohesive_energy_eV_per_atom": 4.57, "band_gap_eV": 1.01, "gap_is_direct": true, "least_direct_gap_eV": 1.01, "density_g_per_cm3": 4.64, "volume_Å3_per_atom": 17.62, "magnetic_order": "ferromagnetic", "kind_of_order_is_decided_in_this_method": false, "net_moment_μB_per_formula_unit": 7.0, "dimensions_of_bonding": 3, "is_polar": false, "nearest_neighbours_Å": {"Mg–F": 1.95, "Eu–F": 2.41, "Cs–F": 3.1}, "neighbours": {"Cs1 and Cs2": "12 F at 3.10 to 3.36 Å", "Eu": "6 F at 2.41 Å [EuF₆ octahedron]", "Mg1 and Mg2": "6 F at 1.95 to 2.06 Å [MgF₆ octahedron, angles 78 to 98°]", "F1": "2 Mg at 1.98 and 2.06 Å (84° apart) and 4 Cs (1 at 3.10, 1 at 3.18 and 2 at 3.19 Å)", "F2": "1 Mg at 1.95 Å, 1 Eu at 2.41 Å and 4 Cs (2 at 3.17, 1 at 3.32 and 1 at 3.36 Å)"}, "shortest_distances_of_other_pairs_Å": {"Mg–Mg": 2.7, "Cs–Mg": 3.74, "Cs–Eu": 3.97}, "lowest_mixture_of_other_formulas": [{"formula": "Cs4Mg3F10", "space_group": "Cmce", "share_of_atoms": 0.85, "formation_energy_eV_per_atom": -3.444, "structure_is_from": "the Materials Project"}, {"formula": "EuF2", "space_group": "Fm-3m", "share_of_atoms": 0.15, "formation_energy_eV_per_atom": -4.09, "structure_is_from": "the Materials Project"}], "energy_above_that_mixture_meV_per_atom": -1}, "notes_on_the_results": {"notes": ["The lowest orders that were compared lie within 1 meV per magnetic atom of each other, so in this method the crystal would order only below about 10 K, if at all, unless other pairs of spins couple more strongly.", "Through its 6 F, Eu shares corners with 6 Mg. Through its 6 F, Mg1 shares faces with 2 Mg. Through its 6 F, Mg2 shares a face with 1 Mg, and corners with 3 Eu. That count leaves out Cs.", "The formation energy is relative to bcc Cs, distorted bcc Eu (antiferromagnetic in r²SCAN), hcp Mg and F₂ molecules.", "The relaxed crystal is itself among the listed phases, one built by analogy with a form of Cs₄CaMg₃F₁₂.", "The magnetic order is undecided, since the lowest states are too close to rank with confidence.", "The gap depends on the order: in r²SCAN and on the same k-points, another state, with opposed spins and no net moment, has a gap that is 0.05 eV wider.", "The band gap is direct, at Γ. Both edges of the gap belong to the majority spin. The valence bands are as high at the zone-boundary point k = (0, 0.5, 1), to within 0.01 eV. r²SCAN puts europium's filled 4f states too high, so the real gap may be much wider than r²SCAN's. Here k is in the reciprocal axes of the conventional cell."]}, "run_times": {"relaxation_and_ground_state": ["The learned potential PET-OMat, first guess at the structure, which DFT may not use (20 atoms): 11 s on 4 vCPUs (AMD EPYC).", "r²SCAN single point, 4 runs (20 atoms, spin-polarised): from 10 s (25 k-points, light settings) to 18 s (36 k-points) on 4 vCPUs (AMD EPYC), summing to 53 s.", "r²SCAN single point, 6 runs (spin-polarised): from 11 s (20 atoms, 108 k-points) to 30 s (40 atoms, 98 k-points) on 16 vCPUs, summing to 94 s.", "r²SCAN relaxation (20 atoms, 64 k-points, spin-polarised, 5 steps): 14 s on 16 vCPUs (AMD EPYC).", "r²SCAN single point with band energies, 2 runs (20 atoms, 196 k-points, spin-polarised): 18 s (bands at 11 k-points) and 45 s (bands at 40 k-points) on 16 vCPUs.", "Together these used 50 vCPU-minutes."]}}